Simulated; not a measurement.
{"formula": "PbCl2", "space_group": "Pnma", "property": "the gap's shift by zero-point motion and by warming, and its slope", "method": {"name": "the gap with temperature, starting from the crystal as relaxed in r²SCAN+rVV10", "program": "VASP 6.6.1; our DFT code; the learned potential PET-OMAD; the learned potential PET-MAD", "settings": {"functional": "r2SCAN"}, "run_in": "r²SCAN", "in_general": "Second-order perturbation theory (Allen, Heine and Cardona, non-adiabatic) shifts the ground state's band edges by PBEsol's or r²SCAN's harmonic phonons, corrected for long polar waves. Thermal expansion comes from a learned potential, which relaxes the crystal itself, and its effect from the ground state's method. Anharmonicity, spin–orbit coupling and excitons are omitted. PBE's zero-point shifts mostly lie within 25% of measured ones (Miglio and others, 2020), and slopes are usually too gentle. A run that names no functional takes r²SCAN where the tool allows that for the crystal, and otherwise PBEsol. In our tests on 15 crystals, r²SCAN's zero-point shifts were 40% over measured ones at the median. PBEsol's shifts are ABINIT's or Quantum ESPRESSO 7.5's, with our own pseudopotentials. r²SCAN's are VASP's, from displaced supercells. Our scripts join the sums and work out α, the expansion, supercells' force constants and, outside ABINIT, the longest waves."}, "caution": "Some of these results are doubtful; see the notes after them.", "structure": {"cell": {"a": 7.565, "b": 4.52, "c": 9.05}, "sites": [["Pb", "4c", 0.2382, 0.25, 0.0966], ["Cl", "4c", 0.0208, 0.25, 0.8382], ["Cl", "4c", 0.1422, 0.25, 0.4247]], "relaxed_in": "r²SCAN+rVV10", "starting_structure": "a measured one from the Crystallography Open Database"}, "values": {"zero-point_shift_of_the_gap_with_r²SCAN's_phonons_in_meV": null, "shift_of_the_gap_at_300_K_from_the_static_crystal's_with_r²SCAN's_phonons_in_meV": null, "change_of_the_gap_with_temperature_near_300_K_with_r²SCAN's_phonons_in_meV/K": null, "change_of_the_gap_with_temperature_near_300_K_at_a_fixed_lattice_with_r²SCAN's_phonons_in_meV/K": -1.527, "zero-point_shift_of_the_gap_at_a_fixed_lattice_with_r²SCAN's_phonons_in_meV": -282, "shift_of_the_gap_at_300_K_at_a_fixed_lattice_with_r²SCAN's_phonons_in_meV": -618, "band_gap_at_300_K_with_r²SCAN's_phonons_in_eV": null, "Fröhlich_coupling_α_of_the_more_strongly_coupled_carrier_with_r²SCAN's_phonons": 7.5}, "notes_on_the_results": {"notes": ["The gap with temperature, by the non-adiabatic theory of Allen, Heine and Cardona in VASP, with r²SCAN's electrons and harmonic phonons in the ground state's own cell. Between the ground state's band edges this calculation has a gap of 4.31 eV.", "At a fixed lattice, zero-point motion moves the valence edge (at the zone-boundary point k = (0, 0.5, 0)) by +163 meV and the conduction edge (at a point near k = (0.36, 0.26, 0.02)) by −119, and so the gap by −282. At 300 K these are +336, −283 and −618 meV.", "For comparison, the long-range field of polar phonons alone would bind a hole by 174 meV (α = 7.5, with ⟨√m⟩² = 3 electron masses), and an electron by 84 meV (α = 3.7, with ⟨√m⟩² = 0.69 electron masses). That is Fröhlich's αħω, with ε∞ = 4.7, ε₀ = 31.4 and a mean polar phonon of 23 meV. The Born charges and ε∞ are by perturbation theory in our DFT code, with r²SCAN.", "The phonons' mean energy is 15 meV. The atoms' root mean square displacements along one axis at 0 and 300 K are, in pm: Cl 6.2 and 14.1; Pb 4.3 and 15.0.", "The crystal distorts, or has imaginary modes at rest or under a slight strain, in the learned potential PET-OMAD, which relaxes the structure in place of DFT. The thermal expansion is left out, since in the learned potential PET-MAD, which relaxes the structure in place of DFT, the crystal's phonons, averaged over its pulls and pushes, have an imaginary mode of 12i cm⁻¹. It may be unstable, or turn so under a slight strain, but a potential can also invent such a mode.", "Without the expansion there are no totals. At a fixed lattice, the gap changes by −1.527 meV/K near 300 K.", "The phonons were calculated in one supercell, of 96 atoms and with one wave vector for its electrons, and interpolated to a mesh of 10×16×8, with a correction for longer polar waves. Halving that mesh moves the shifts at 0 and 300 K by 40 and 5 meV, and the slope by 0.22 meV/K, so they are rough. A hole couples so strongly that it may well trap itself, which this theory leaves out. Another valley lies close to the conduction edge, and may shift differently. The sum's broadening, of 20 meV, makes the polar phonons' part of the slope a tenth or two too steep. The conduction edge's shift was taken 0.04 Å⁻¹ from it, at the nearest point that the sums' meshes hold, which makes it less sure. Spin–orbit coupling is left out, which with Pb can change an edge and its shift."]}, "run_times": {"this_calculation": ["Our DFT code, r²SCAN single point (12 atoms, 45 k-points): 5 s on 4 vCPUs (AMD EPYC).", "Our DFT code, r²SCAN DFPT permittivity and Born charges with their ground state (12 atoms, 45 k-points, 96-point k-mesh for the field's response in a reduced basis): 2.0 min on 16 vCPUs (Intel Xeon).", "The learned potential PET-OMAD, relaxation, and quasi-harmonic phonons in supercells (12-atom unit cell): 90 s on 4 vCPUs (AMD EPYC).", "The learned potential PET-MAD, relaxation, and quasi-harmonic phonons in supercells (12-atom unit cell): 2.0 min on 4 vCPUs (AMD EPYC).", "Our DFT code, r²SCAN+rVV10 single point with band energies, 5 runs (12 atoms, 45 k-points): from 9 s (bands at 1 k-point) to 11 s (bands at 10 k-points) on 4 vCPUs (AMD EPYC), summing to 52 s."]}}